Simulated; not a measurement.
{"formula": "NiMnCr2O6", "space_group": "R3", "property": "spontaneous polarisation and its reversal", "method": {"name": "r²SCAN+U (U = 2.4 eV on Ni, 1.7 eV on Mn and 1 eV on Cr), with a search for a non-polar structure from which the Berry phase could be followed, at 0 K", "program": "The DFT code, with our own scripts for that search", "known_error": "The error of these figures isn't known, since our tests against measurement counted no such run."}, "notes": ["The search went on to far references, which take a large shear, or a shift of over 1.2 Å for some atom or 0.56 Å as a root mean square.", "Of four far references that were found, DFT was given only the two that a learned potential, PET-OMat, chose after relaxing each itself. No value here is the potential's.", "References were sought only in the crystal's primitive cell. An antipolar order that needs a larger cell wasn't tried, and could lie far lower, even below the crystal.", "The remaining notes are on the crystal's structure and ground state.", "In our tests on oxides, the gap in r²SCAN with a U missed measured ones by 0.5 eV on average, and was about as often too wide as too narrow.", "r²SCAN+U can choose the wrong magnetic order, or give one to a crystal that really has none."], "caution": "Some of these results are doubtful; see the notes after them.", "structure": {"cell": {"a": 4.967, "c": 13.511}, "sites": [["Ni", "3a", 0, 0, 0], ["Mn", "3a", 0, 0, 0.4914], ["Cr", "3a", 0, 0, 0.2943], ["Cr", "3a", 0, 0, 0.7985], ["O", "9b", 0.0098, 0.2988, 0.3969], ["O", "9b", 0.0235, 0.6753, 0.5582]], "relaxed_in": "r²SCAN+U (U = 2.4 eV on Ni, 1.7 eV on Mn and 1 eV on Cr)", "starting_structure": "a calculated one from the Alexandria database"}, "values": {"spontaneous_polarisation_μC_per_cm2": null, "switching_barrier_upper_bound_meV_per_atom": null, "polar_well_depth_upper_bound_meV_per_atom": null, "ideal_switching_field_upper_bound_MV_per_cm": null}, "ground_state": {"method": "r²SCAN+U", "program": "dft", "energy_above_hull_meV_per_atom": 9, "magnetic_order": "ferrimagnetic"}, "notes_on_the_results": {"notes": ["Those differ slightly, which adds to the error of any difference between the runs, and can by itself fail a check.", "No polarisation or barrier is given. The reference is a non-polar structure halfway to the reversed crystal, but the electrons' state and its Berry phase couldn't be followed smoothly to it. Each atom is taken straight to a nearby place of its kind in the reversed copy, so routes on which a group turns far, and most on which layers slide, aren't tried.", "Relaxed with its symmetry held, the reference has space group R-3, and came out 73.0 meV per atom above the crystal.", "With its own axes and origin, it has a = 5.014 Å and c = 14.342 Å, with Ni at 3a (0, 0, 0), Mn at 3b (0, 0, 0.5), Cr at 6c (0, 0, 0.1828) and O at 18f (0.0094, 0.3658, 0.7634).", "Another reference, in space group R32, lies 284 meV per atom above the crystal. It gives no polarisation, since it came out with no gap, or one under 0.15 eV, which in a magnet may be a failing of the calculation.", "The lowest reference did relax, but we give no depth for the polar well where a calculation on its route failed or is in doubt.", "A far one, in space group P-1, lies 337 meV per atom above the crystal. It gives no polarisation, since it came out with no gap, or one under 0.15 eV, which in a magnet may be a failing of the calculation.", "A far one, in space group C2/m, lies 404 meV per atom above the crystal. It gives no polarisation, since it came out with no gap, or one under 0.15 eV, which in a magnet may be a failing of the calculation."]}, "run_times": {"this_property": ["r²SCAN+U relaxation, 2 runs (10 atoms, 98 k-points, spin-polarised): 23 s (9 steps) and 28 s (11 steps) on 4 vCPUs (AMD EPYC).", "r²SCAN+U relaxation, 4 runs (10 atoms, spin-polarised): from 21 s (180 k-points, 5 steps) to 52 s (384 k-points, 6 steps) on 16 vCPUs (AMD EPYC), summing to 2.3 min.", "r²SCAN+U relaxation (10 atoms, 432 k-points, spin-polarised, 7 steps): 1.9 min on 16 vCPUs (AMD EPYC).", "r²SCAN+U single point (10 atoms, 1,024 k-points, spin-polarised): 46 s on 16 vCPUs (AMD EPYC).", "r²SCAN+U single point, 3 runs (10 atoms, spin-polarised): from 10 s (432 k-points) to 37 s (800 k-points) on 16 vCPUs (AMD EPYC), summing to 60 s.", "r²SCAN+U single point with band energies, 7 runs (10 atoms, spin-polarised): from 9 s (432 k-points, bands at 15 k-points) to 25 s (392 k-points, bands at 342 k-points) on 16 vCPUs (AMD EPYC), summing to 94 s.", "r²SCAN+U single point with Berry-phase polarisation, 12 runs (10 atoms, 7×7×7 k-mesh, spin-polarised): 30 to 49 s each on 4 vCPUs, summing to 7.9 min.", "r²SCAN+U single point with Berry-phase polarisation, 12 runs (10 atoms, 7×7×7 k-mesh, spin-polarised): 15 to 34 s each on 16 vCPUs (AMD EPYC), summing to 5.0 min.", "The learned potential PET-OMat, screening of polarisation-switching paths (10 atoms, 4 paths): 23 s on 4 vCPUs (AMD EPYC).", "r²SCAN+U single point with Berry-phase polarisation (10 atoms, 7×7×7 k-mesh, spin-polarised): 2.3 min on 16 vCPUs (AMD EPYC).", "r²SCAN+U single point with Berry-phase polarisation, with its SCF unconverged, 2 runs (10 atoms, 7×7×7 k-mesh, spin-polarised): 3.6 to 8.1 min each on 16 vCPUs (AMD EPYC).", "Together these used 7.7 vCPU-hours."]}}